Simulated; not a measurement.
{"formula": "TbO2", "space_group": "Fm-3m", "property": "magnetic order and moments", "units": {"net spin moment": "μB per formula unit", "spin moment of Tb": "μB"}, "notes": ["An atom's calculated moment is the spin within a sphere whose radius is about 0.4 of its shortest bond. That isn't what is measured: in an ionic crystal it leaves out part of the ion's spin, a tenth in one test. So no difference from a measured moment is worked out.", "A ground state's magnetic order is among collinear orders.", "A ground state's net spin moment is of the spins alone.", "A ground state's spin moment of Tb is of the spin within an atomic sphere.", "A hybrid's magnetic order is among a few collinear orders from r²SCAN's search.", "The starting structure is a calculated one from the Materials Project, with 3 atoms in the primitive cell.", "Its ground states have the 4f electrons of Tb in the valence, without multiplets, so a moment is a spin moment alone.", "The ground states with a U are in r²SCAN+U (U = 5 eV on Tb), LDA+U (U = 5 eV on Tb), PBE+U (U = 5 eV on Tb) and PBEsol+U (U = 5 eV on Tb).", "Each ground state has the lowest of a few collinear magnetic orders, which needn't be the real crystal's.", "A method without structure_from relaxed the crystal itself. Its time sums all of its runs on this crystal, with any search of magnetic orders. A method with structure_from starts from that ground state, whose runs its time leaves out, and so does one with relaxed_again_from, which then relaxes the crystal by its own method. Runs on elements and free atoms, which many crystals share, are mostly left out too. Machines differ, so like runs' times can differ severalfold. K-points are counted before symmetry."], "calculated": {"the local density approximation": [{"method": "LDA", "program": "dft", "qualified_as": {"net spin moment": "in its own antiferromagnetic order"}, "values": {"magnetic order": "antiferromagnetic", "net spin moment": 0.0, "spin moment of Tb": 6.21}, "vCPU_hours": 0.15, "longest_run": "LDA relaxation (6 atoms, 256 k-points, spin-polarised, 5 steps): 26 s on 4 vCPUs (Intel Xeon)"}], "GGAs": [{"method": "BLYP", "program": "dft", "qualified_as": {"net spin moment": "in its own antiferromagnetic order"}, "values": {"magnetic order": "antiferromagnetic", "net spin moment": 0.0, "spin moment of Tb": 6.19}, "vCPU_hours": 0.17, "longest_run": "BLYP relaxation (6 atoms, 512 k-points, spin-polarised, 6 steps): 24 s on 4 vCPUs (AMD EPYC)"}, {"method": "PBE", "program": "dft", "qualified_as": {"net spin moment": "in its own antiferromagnetic order"}, "values": {"magnetic order": "antiferromagnetic", "net spin moment": 0.0, "spin moment of Tb": 6.21}, "vCPU_hours": 0.18, "longest_run": "PBE relaxation (6 atoms, 500 k-points, spin-polarised, 5 steps): 25 s on 4 vCPUs (Intel Xeon)"}, {"method": "PBEsol", "program": "dft", "qualified_as": {"net spin moment": "in its own antiferromagnetic order"}, "values": {"magnetic order": "antiferromagnetic", "net spin moment": 0.0, "spin moment of Tb": 6.22}, "vCPU_hours": 0.15, "longest_run": "PBEsol relaxation (6 atoms, 500 k-points, spin-polarised, 5 steps): 26 s on 4 vCPUs (Intel Xeon)"}, {"method": "revPBE", "program": "dft", "qualified_as": {"net spin moment": "in its own antiferromagnetic order"}, "values": {"magnetic order": "antiferromagnetic", "net spin moment": 0.0, "spin moment of Tb": 6.21}, "vCPU_hours": 0.15, "longest_run": "revPBE relaxation (6 atoms, 500 k-points, spin-polarised, 5 steps): 25 s on 4 vCPUs (Intel Xeon)"}, {"method": "RPBE", "program": "dft", "qualified_as": {"net spin moment": "in its own antiferromagnetic order"}, "values": {"magnetic order": "antiferromagnetic", "net spin moment": 0.0, "spin moment of Tb": 6.21}, "vCPU_hours": 0.18, "longest_run": "RPBE relaxation (6 atoms, 500 k-points, spin-polarised, 7 steps): 41 s on 4 vCPUs (Intel Xeon)"}], "meta-GGAs": [{"method": "r²SCAN", "program": "dft", "qualified_as": {"net spin moment": "in its own antiferromagnetic order"}, "values": {"magnetic order": "antiferromagnetic", "net spin moment": 0.0, "spin moment of Tb": 6.4}, "vCPU_hours": 0.2, "longest_run": "r²SCAN relaxation (3 atoms, 432 k-points, spin-polarised, 8 steps): 23 s on 4 vCPUs (Intel Xeon)"}, {"method": "r²SCAN+rVV10", "program": "dft", "qualified_as": {"net spin moment": "in its own antiferromagnetic order"}, "values": {"magnetic order": "antiferromagnetic", "net spin moment": 0.0, "spin moment of Tb": 6.41}, "vCPU_hours": 0.24, "longest_run": "r²SCAN+rVV10 relaxation (3 atoms, 432 k-points, spin-polarised, 8 steps): 34 s on 4 vCPUs (Intel Xeon)"}], "functionals with a Hubbard U": [{"method": "LDA+U", "program": "dft", "qualified_as": {"net spin moment": "in its own antiferromagnetic order"}, "values": {"magnetic order": "antiferromagnetic", "net spin moment": 0.0, "spin moment of Tb": 6.38}, "vCPU_hours": 0.36, "longest_run": "LDA+U relaxation (3 atoms, 18×18×18 k-mesh, spin-polarised, 8 steps): 80 s on 4 vCPUs (Intel Xeon)"}, {"method": "PBE+U", "program": "dft", "qualified_as": {"net spin moment": "in its own antiferromagnetic order"}, "values": {"magnetic order": "antiferromagnetic", "net spin moment": 0.0, "spin moment of Tb": 6.18}, "vCPU_hours": 0.47, "longest_run": "PBE+U relaxation (3 atoms, 17×17×17 k-mesh, spin-polarised, 3 steps): 29 s on 4 vCPUs (Intel Xeon)", "notes_on_the_results": {"notes": ["By its 4f occupations, its ground state is partly or mostly Tb³⁺ with holes in the O bands, and not the Tb⁴⁺ that the formula implies."]}}, {"method": "PBEsol+U", "program": "dft", "qualified_as": {"net spin moment": "in its own antiferromagnetic order"}, "values": {"magnetic order": "antiferromagnetic", "net spin moment": 0.0, "spin moment of Tb": 6.34}, "vCPU_hours": 0.49, "longest_run": "PBEsol+U relaxation (6 atoms, 500 k-points, spin-polarised, 6 steps): 46 s on 4 vCPUs (Intel Xeon)", "notes_on_the_results": {"notes": ["By its 4f occupations, its ground state is partly or mostly Tb³⁺ with holes in the O bands, and not the Tb⁴⁺ that the formula implies."]}}, {"method": "r²SCAN+U", "program": "dft", "qualified_as": {"net spin moment": "in its own antiferromagnetic order"}, "values": {"magnetic order": "antiferromagnetic", "net spin moment": 0.0, "spin moment of Tb": 6.54}, "vCPU_hours": 0.36, "longest_run": "r²SCAN+U relaxation (3 atoms, 1,024 k-points, spin-polarised, 8 steps): 43 s on 4 vCPUs (Intel Xeon)"}], "hybrid functionals": [{"method": "B3LYP", "program": "dft", "qualified_as": {"net spin moment": "in its own antiferromagnetic order"}, "values": {"magnetic order": "antiferromagnetic", "net spin moment": 0.0, "spin moment of Tb": 6.52}, "vCPU_hours": 1.1, "longest_run": "B3LYP single point with band energies (6 atoms, 108 k-points, bands at 5 k-points, spin-polarised): 50 s on 16 vCPUs (AMD EPYC)"}, {"method": "HSE06", "program": "dft", "qualified_as": {"net spin moment": "in its own antiferromagnetic order"}, "values": {"magnetic order": "antiferromagnetic", "net spin moment": 0.0, "spin moment of Tb": 6.61}, "vCPU_hours": 1.3, "longest_run": "HSE06 relaxation (6 atoms, 64 k-points, spin-polarised, 5 steps): 83 s on 16 vCPUs (Intel Xeon)"}, {"method": "HSEsol", "program": "dft", "qualified_as": {"net spin moment": "in its own antiferromagnetic order"}, "values": {"magnetic order": "antiferromagnetic", "net spin moment": 0.0, "spin moment of Tb": 6.61}, "vCPU_hours": 1.1, "longest_run": "HSEsol relaxation (6 atoms, 64 k-points, spin-polarised, 5 steps): 49 s on 16 vCPUs (AMD EPYC)"}, {"method": "PBE0", "program": "dft", "qualified_as": {"net spin moment": "in its own antiferromagnetic order"}, "values": {"magnetic order": "antiferromagnetic", "net spin moment": 0.0, "spin moment of Tb": 6.61}, "vCPU_hours": 1.4, "longest_run": "PBE0 single point (6 atoms, 64 k-points, spin-polarised): 61 s on 16 vCPUs (Intel Xeon)"}, {"method": "r²SCAN0", "program": "dft", "qualified_as": {"magnetic order": "undecided"}, "values": {"magnetic order": "ferromagnetic", "net spin moment": 7.0, "spin moment of Tb": 6.71}, "vCPU_hours": 1.0, "longest_run": "r²SCAN0 relaxation (6 atoms, 64 k-points, spin-polarised, 5 steps): 63 s on 16 vCPUs (AMD EPYC)", "notes_on_the_results": {"notes": ["Its ground state has parallel spins. With opposed ones, which lie within 1 meV per Tb, its gap is about 0.5 eV wider."]}}, {"method": "r²SCANh", "program": "dft", "qualified_as": {"net spin moment": "in its own antiferromagnetic order"}, "values": {"magnetic order": "antiferromagnetic", "net spin moment": 0.0, "spin moment of Tb": 6.54}, "vCPU_hours": 1.2, "longest_run": "r²SCANh relaxation (6 atoms, 64 k-points, spin-polarised, 4 steps): 63 s on 16 vCPUs (Intel Xeon)"}]}}